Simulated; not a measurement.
{"formula": "RuSbTe", "space_group": "P2_1/c", "property": "point defect", "of": {"defect": "Sb vacancy"}, "method": {"name": "r²SCAN supercell at one k-point, searched from several starting structures in PBEsol, corrected for its size, and set against HSE06's band edges", "program": "VASP 6.6.1, with our DFT code for the band edges and the permittivity, and pydefect 0.10.1 for the correction", "known_error": "This sort of defect wasn't checked systematically, but donors' levels deeper than 0.1 eV were 0.4 eV from measured ones on average, and anion vacancies' 0.6 eV; formation energies were 0.5 eV off for Schottky and Frenkel pairs, nearly all in halides, and a like calculation of neutral oxygen vacancies was 0.8 eV off."}, "notes": ["Charges from +3 to −3 were calculated, in a supercell of 48 atoms whose images lie 9.8 Å apart. There, at one mean-value k-point, away from Γ, VASP relaxed 22 defect structures with PBEsol, and then, with r²SCAN, the best at each charge that the defect held. A relaxation stops, often at its first step in the second functional, once it is predicted to gain under 4 meV more in the first or 8 meV in the second, and that gain is counted. One that runs out of steps may have up to 50 meV left. The size correction (after Kumagai and Oba) uses a static permittivity of 30 to 31 by axis.", "Each charge's spin was chosen at a k-point that splits degenerate levels, and in PBEsol unless another came close there, so a higher one may be the true one."], "caution": "Some of these results are doubtful; see the notes after them.", "structure": {"cell": {"a": 6.648, "b": 6.565, "c": 6.712, "beta": 113.97}, "sites": [["Ru", "4e", 0.2233, 0.0003, 0.2062], ["Sb", "4e", 0.3591, 0.1396, 0.618], ["Te", "4e", 0.1538, 0.635, 0.3201]], "relaxed_in": "r²SCAN", "starting_structure": "a calculated one from the Materials Project"}, "values": {"host_band_gap_eV": 1.07, "stable_charges": null, "transition_levels": [{"charges": "0/-1", "above_valence_band_eV": null, "below_conduction_band_eV": null}], "formation_energy_with_fermi_level_at_valence_band_top_eV": {"0": null, "-1": 3.36}, "formation_energy_with_fermi_level_in_mid_gap_eV": 2.83, "growth_for_these_energies": {"favours_the_defect": "most", "chemical_potentials_from_elements_at_0_K_eV": {"Sb": -0.49}, "in_equilibrium_with": ["elemental Ru", "solid RuTe₂ from the Materials Project"]}, "opposite_growth": {"chemical_potentials_from_elements_at_0_K_eV": {"Sb": -0.16}, "in_equilibrium_with": ["solid RuSb₂Te from our own calculations"], "adds_to_formation_energy_eV": 0.33}}, "ground_state": {"method": "r²SCAN", "program": "our DFT code", "energy_above_hull_meV_per_atom": 18, "magnetic_order": "none"}, "notes_on_the_results": {"notes": ["Aligned by the mean electrostatic potential, HSE06's valence-band top lies 0.30 eV below r²SCAN's, and its conduction-band bottom 0.07 eV above r²SCAN's, whose gap is 0.69 eV with the supercell's settings. These values leave out spin–orbit coupling, which hardly changes the ground state's gap. Unless it is said below, a deep level stays put while those edges move, so its depth changes by that edge's shift.", "The level (0/−1) isn't settled: at a charge of 0, not every starting structure settled in the search for a distortion that traps its hole. At a charge of +1 the hole has a wide orbital made of the band's own states, so that hole's energy is counted from the valence-band top, and moves with it from r²SCAN to HSE06.", "At a charge of +1, its 3 nearest Ru (at first 2.69 Å away) move about 0.05 Å outwards, and its nearest Te (at first 2.91 Å away) moves about 0.2 Å inwards. At a charge of −1, its 3 nearest Ru (at first 2.69 Å away) move about 0.05 Å outwards, and its nearest Te (at first 2.91 Å away) moves about 0.2 Å inwards.", "The spin isn't settled, since with two unpaired electrons the charge of −1 lies only about 0.01 eV higher than with none. This method has missed carriers that trap themselves on low-spin Co in its oxides, so it may miss one on Ru here, and a level near a band edge may in truth be deeper. Not every starting structure settled in the search for a distortion that traps a hole at a charge of −1, so a lower state at a charge of 0 may have been missed.", "These further numbers aren't settled. A state at a charge of 0 isn't counted, since a carrier might trap itself more deeply. A state at a charge of −2 isn't counted, since a carrier is too loosely held for this method to be trusted on its energy. If they are counted, then by r²SCAN's own states, at +3, +2, +1, 0, −1, −2 and −3, (+1/0) lies 0.04 eV above the valence-band top, (0/−1) lies 0.28 eV above the valence-band top and (−1/−2) lies 0.12 eV below the conduction-band bottom. A carrier in a wide orbital is counted from its band edge there, and moves with it from r²SCAN to HSE06. The energy of so spread an electron depends on the cell. At its one k-point, the perfect crystal's lowest empty level lies 0.10 eV above the conduction-band bottom. The energy of so spread a hole depends on the cell. At its one k-point, the perfect crystal's highest filled level lies 0.21 eV below the valence-band top.", "Whether a charge more positive than 0 is stable isn't known, since that turns on an energy that this method can't give.", "These numbers aren't settled, and are only for information. The charges that came out stable are +1 and −1. With the Fermi level at the valence-band top, the formation energy came out at 3.76 eV at a charge of +3, 3.40 eV at +2, 3.05 eV at +1 and 3.35 eV or less at 0. A bound isn't a run's energy, but that of the next charge with a weakly bound carrier added. Counted from the valence-band top, the runs put the level (+1/−1) at 0.16 eV.", "The remaining notes are on the crystal's structure and ground state.", "The crystal lies 18 meV per atom above another structure of this formula, one from our own calculations in space group P2_1/c too but with its atoms arranged differently.", "Without spin–orbit coupling, a narrow gap in r²SCAN of a compound of Sb, Te, Hg or Tl can be too wide as well as too narrow."]}, "run_times": {"this_property": ["Our DFT code, r²SCAN single point (12 atoms, 32 k-points): 10 s on 4 vCPUs (AMD EPYC).", "Our DFT code, HSE06 single point with band energies (12 atoms, 64 k-points, bands at 4 k-points): 3.8 min on 16 vCPUs (AMD EPYC).", "Our DFT code, HSE06 single point (12 atoms, 64 k-points): 2.6 min on 16 vCPUs (AMD EPYC).", "Our DFT code, r²SCAN single point with band energies (12 atoms, 72 k-points, bands at 4 k-points): 14 s on 4 vCPUs (AMD EPYC).", "Our DFT code, r²SCAN DFPT Γ-point phonons, permittivity and Born charges with their ground state (12 atoms, 96 k-points, further k-points of its own for the field's response): 2.8 min on 16 vCPUs (AMD EPYC).", "pydefect, finite-size charge corrections, 28 runs: 2 to 4 s each on 4 vCPUs, summing to 72 s.", "Its runs, timed or not, include those on the perfect crystal, and any on an element, but not those behind its hull of competing phases."]}}